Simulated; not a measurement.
{"formula": "LiAgPd2F6", "space_group": "R3", "property": "magnetic ordering temperature, exchange couplings and magnons", "method": {"name": "r²SCAN fit to collinear orders' energies, with a classical Monte Carlo", "program": "The DFT code and UppASD 6.0.2", "known_error": "On insulators in our tests, it came within a quarter of the measured ordering temperature for 8 of 17, and was mostly too high."}, "notes": ["The couplings are from the energies of collinear orders, with the relaxed crystal held. 17 runs were made, in cells of up to 20 atoms. The k-meshes have 32 to 64 points.", "The Curie–Weiss temperature is much rougher than an ordering temperature, and can have the wrong sign where couplings compete.", "A coupling's neighbours are the number of such pairs that an atom of its first site has, on average.", "With the same couplings, quantum spins S would have mean-field and Curie–Weiss temperatures (S + 1)/S times as large as these classical ones.", "An element's sites are numbered as they come in the structure.", "The remaining notes are on the crystal's structure and ground state.", "r²SCAN can choose the wrong magnetic order, or give one to a crystal that really has none."], "caution": "The crystal's structure or ground state is in some doubt; see the notes after the results.", "structure": {"cell": {"a": 5.574, "c": 14.726}, "sites": [["Li", "3a", 0, 0, 0], ["Ag", "3a", 0, 0, 0.4807], ["Pd", "3a", 0, 0, 0.2035], ["Pd", "3a", 0, 0, 0.6931], ["F", "9b", 0.0023, 0.3387, 0.9491], ["F", "9b", 0.0758, 0.7177, 0.7706]], "relaxed_in": "r²SCAN", "starting_structure": "a calculated one from the Alexandria database"}, "values": {"curie_temperature_K": 379, "mean_field_temperature_K": 599, "curie_weiss_temperature_K": -632, "model_keeps_the_order": true, "magnon_bandwidth_meV": 155, "mean_spins_with_what_they_induce_μB": {"Pd1": 2.0, "Pd2": 2.0}, "chief_couplings": [{"pair": "Pd1–Pd2", "distance_Å": 3.96, "neighbours": 3, "spins": "opposed", "J_meV": -9.2}, {"pair": "Pd1–Pd2", "distance_Å": 4.14, "neighbours": 3, "spins": "opposed", "J_meV": -43.9}, {"pair": "Pd1–Pd1", "distance_Å": 5.87, "neighbours": 6, "spins": "parallel", "J_meV": -0.8}, {"pair": "Pd2–Pd2", "distance_Å": 5.87, "neighbours": 6, "spins": "parallel", "J_meV": -0.6}]}, "ground_state": {"method": "r²SCAN", "program": "dft", "energy_above_hull_meV_per_atom": 41, "magnetic_order": "ferrimagnetic"}, "notes_on_the_results": {"notes": ["They are fitted to E = −Σ J e·e over pairs of unit vectors, so a positive J favours parallel spins. There are 7 couplings, out to 6.8 Å, which take in those of longer bonds. Of the couplings, 3 are too small to tell from none, and taken as none. The fit misses the energies by 0.81 meV per spin, where those energies span 160 meV per spin.", "All of one atom's couplings add up to: Pd1 +154, Pd2 +155 meV. In such a sum each counts as positive where it favours this order. In the model, parallel spins lie 159 meV per spin above this order, with the structure held.", "In the model this order is stable against every small turn, so no spiral, canting or other order lies lower.", "The magnons are from linear spin-wave theory without anisotropy, and long waves travel at 54 km/s in the fastest direction and 40 in the slowest.", "The remaining notes are on the crystal's structure and ground state.", "Its opposed Pd moments are equal, as in an antiferromagnet, and it counts as ferrimagnetic only because no symmetry relates their sites.", "Without a U, the gap in r²SCAN of a compound with moments on an open d shell can be several times too narrow."]}, "run_times": {"this_property": ["r²SCAN single point, 7 runs (spin-polarised): from 15 s (10 atoms, 4×4×4 k-mesh) to 29 s (20 atoms, 32 k-points) on 4 vCPUs (Intel Xeon), summing to 2.8 min.", "r²SCAN single point, 10 runs (20 atoms, spin-polarised): from 13 s to 28 s (both of those: 32 k-points) on 16 vCPUs (Intel Xeon), summing to 3.2 min.", "UppASD, classical Heisenberg Monte Carlo temperature scan with the model's ground state and spin waves (2 spins and 12 couplings per cell, supercells of some thousands of spins): 13 s on 16 vCPUs (Intel Xeon).", "Together these used 66 vCPU-minutes."]}}